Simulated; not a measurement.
{"formula": "Y5Ir2Pd", "space_group": "I4/mcm", "property": "magnetic ground state among collinear orders", "method": {"name": "r²SCAN", "program": "dft", "known_error": "On metals with no moment on V to Ni or in an f shell in our tests, it told rightly whether a magnet has a net moment or is an antiferromagnet in 4 of 7, gave moments to 7 of 18 that have no magnetic order, and made weak magnets' moments several times too large. Its competing phases and elements may have used any of our builds. Put on one zero, their energies agreed within 0.13 meV per atom in nine of ten, but about one magnetic run in fifty ended in another state."}, "notes": ["The values with spin–orbit coupling rest on a further run, with no atom moved and the spins started along c. All the others leave it out.", "This is the lowest state found from ten collinear starts."], "caution": "Some of these results are doubtful; see the notes after them.", "structure": {"cell": {"a": 7.553, "c": 13.595}, "sites": [["Y", "4c", 0, 0, 0], ["Y", "16l", 0.1655, 0.6655, 0.1385], ["Ir", "8h", 0.3641, 0.8641, 0], ["Pd", "4a", 0, 0, 0.25]], "relaxed_in": "r²SCAN", "starting_structure": "a calculated one from the Alexandria database"}, "values": {"magnetic_order": "ferromagnetic", "kind_of_order_is_decided_in_this_method": false, "net_moment_μB_per_formula_unit": 0.33, "magnetisation_T": 0.02, "spin_polarisation_at_fermi_level_percent": -6, "with_spin_orbit": {"net_spin_moment_μB_per_formula_unit": 0.38}, "without_it_on_the_same_k_points": {"net_spin_moment_μB_per_formula_unit": 0.38}}, "ground_state": {"method": "r²SCAN", "program": "dft", "energy_above_hull_meV_per_atom": 34}, "notes_on_the_results": {"notes": ["Its moments are too faint for the states to be ranked, so the kind of order isn't decided.", "The polarisation is averaged over about 0.1 eV, and is negative since it favours the minority spin.", "The moment lies between the atoms. DFT often gives a metal weak moments that the real one lacks, so this one's may not be real."]}}